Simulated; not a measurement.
{"formula": "SrRu2IrGa4", "space_group": "R-3m", "property": "Mössbauer parameters", "of": {"nucleus": "193Ir"}, "method": {"name": "r²SCAN", "program": "dft", "known_error": "These runs use's own PAW data, which differ from the ground state's."}, "notes": ["Spin–orbit coupling is left out, which can move the gradients at and beside Ir. In our tests it moved some heavy elements' by next to nothing, and Bi's in Bi₂Se₃ by over half."], "values": {"sites": {"Ir": {"isomer_shift_mm_per_s": -1.09, "quadrupole_splitting_mm_per_s": -0.77, "Vzz_1e21_V_per_m2": -5.01, "asymmetry": 0, "Vzz_axis": "along c (towards a neighbouring Ga)"}}}, "structure": {"cell": {"a": 4.214, "c": 27.794}, "sites": [["Sr", "3a", 0, 0, 0], ["Ru", "6c", 0, 0, 0.2298], ["Ir", "3b", 0, 0, 0.5], ["Ga", "6c", 0, 0, 0.1328], ["Ga", "6c", 0, 0, 0.4087]], "relaxed_in": "r²SCAN", "starting_structure": "a calculated one from the Alexandria database"}, "ground_state": {"method": "r²SCAN", "program": "dft", "energy_above_hull_meV_per_atom": 109, "magnetic_order": "none"}, "notes_on_the_results": {"notes": ["The parameters are for atoms at rest. Velocities are for the γ ray of 73 keV. The splitting has the sign of eQVzz, for the ground level's tabulated quadrupole moment Q of +751 mb (Stone, IAEA, INDC(NDS)-0833, 2021).", "By Löwdin's projections in the DFT code, Ir's d orbitals hold 8.12 electrons, and dxy + dx²−y² − (dxz + dyz)/2 − dz² is −0.01, with z along the axis of Vzz. These counts move charge from anions to cations, so they compare only between sites with like neighbours, and to about 0.03 electron. A positive imbalance makes Vzz more positive, but uneven p orbitals, which aren't counted, often outweigh it.", "The isomer shift is against Ir metal, from the density at the nucleus by a straight line that is fitted to the measured shifts of 7 sites. So few sites make the known error itself unsure, and five of them are complex ions, which we calculated in salts of our own choice."]}, "run_times": {"this_property": ["r²SCAN single point with electric field gradients (8 atoms, 3,267 k-points): 90 s on 4 vCPUs (Intel Xeon).", "r²SCAN single point with electric field gradients on a coarser k-mesh as a check (8 atoms, 1,350 k-points): 49 s on 4 vCPUs (Intel Xeon).", "r²SCAN single point (8 atoms, 722 k-points): 30 s on 4 vCPUs (Intel Xeon).", "Together these used 11 vCPU-minutes."]}}